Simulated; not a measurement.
{"formula": "Al2AmBr8", "space_group": "P2/c", "property": "electric field gradients and quadrupole couplings", "method": {"name": "r²SCAN+rVV10", "program": "dft", "known_error": "In our tests on 74 crystals, none a known magnet or with a U, 83 quadrupole couplings lay typically 10% from the measured ones, but small ones can be far off, and in four salts with nearly degenerate d orbitals Fe's Mössbauer splittings were mostly 1.6 to 3 times too large."}, "notes": ["The gradients are for atoms at rest. Vzz is the tensor's principal value of largest size. A coupling is the size of eQVzz/h, for the isotope's tabulated quadrupole moment Q (Stone, IAEA, INDC(NDS)-0833, 2021). A site's number counts its element's sites in the structure's order.", "Spin–orbit coupling is left out, which can move the gradients at and beside Am. In our tests it moved some heavy elements' by next to nothing, and Bi's in Bi₂Se₃ by over half.", "The gradients are those of the magnetic state, whose order, uneven filling of the orbitals or slight distortion can give a site a gradient or an asymmetry that the structure's symmetry forbids. Where it makes a site's atoms differ, the largest is given. An NQR line leaves out the hyperfine field of that order, which would split it.", "The remaining notes are on the crystal's structure and ground state.", "Nearly all the compounds of Am from which the hull is built are copies of like elements' compounds, so a missing competing phase is likelier than usual.", "In our tests against measurement, r²SCAN bound trivalent americium too weakly, by about 0.8 eV for each Am atom, and tetravalent by 0.4. So it can make americium divalent where it really isn't.", "r²SCAN puts the filled 5f levels of americium too high and the empty ones too low, so the real gap may be much wider than r²SCAN's, as it was by 1.5 to 2 eV in our tests of three dioxides.", "With spin–orbit coupling a gap in r²SCAN+rVV10 is usually too narrow, so it needn't be nearer the real one than the gap without.", "r²SCAN+rVV10 can choose the wrong magnetic order, or give one to a crystal that really has none."], "caution": "The crystal's structure or ground state is in some doubt; see the notes after the results.", "structure": {"cell": {"a": 7.124, "b": 7.328, "c": 13.472, "beta": 92.56}, "sites": [["Al", "4g", 0.1756, 0.2459, 0.4141], ["Am", "2e", 0, 0.6642, 0.25], ["Br", "4g", 0.1324, 0.3312, 0.1187], ["Br", "4g", 0.2646, 0.0106, 0.828], ["Br", "4g", 0.2344, 0.172, 0.5796], ["Br", "4g", 0.3509, 0.4965, 0.3679]], "relaxed_in": "r²SCAN+rVV10", "starting_structure": "a guess, made by putting other elements into another crystal's structure, with its cell estimated from like compounds, by learned potentials and a fit to DFT's volumes"}, "values": {"sites": {"Al": {"Vzz_1e21_V_per_m2": -0.49, "asymmetry": 0.15, "isotope": "27Al", "quadrupole_coupling_size_MHz": 1.74, "highest_NQR_line_MHz": 0.518}, "Am": {"Vzz_1e21_V_per_m2": null}, "Br1": {"Vzz_1e21_V_per_m2": 24.9, "asymmetry": 0.44, "Vzz_axis": "towards a neighbouring Al", "isotope": "79Br", "quadrupole_coupling_size_MHz": 186, "highest_NQR_line_MHz": 96.1}, "Br2": {"Vzz_1e21_V_per_m2": 29.3, "asymmetry": 0.35, "Vzz_axis": "towards a neighbouring Al", "isotope": "79Br", "quadrupole_coupling_size_MHz": 219, "highest_NQR_line_MHz": 112}, "Br3": {"Vzz_1e21_V_per_m2": 27.7, "asymmetry": 0.27, "Vzz_axis": "towards a neighbouring Al", "isotope": "79Br", "quadrupole_coupling_size_MHz": 207, "highest_NQR_line_MHz": 105}, "Br4": {"Vzz_1e21_V_per_m2": 25.3, "asymmetry": 0.51, "Vzz_axis": "towards a neighbouring Al", "isotope": "79Br", "quadrupole_coupling_size_MHz": 189, "highest_NQR_line_MHz": 98.4}}}, "ground_state": {"method": "r²SCAN+rVV10", "program": "dft", "energy_above_hull_meV_per_atom": 0, "magnetic_order": "ferromagnetic", "kind_of_order_is_decided_in_this_method": false}, "notes_on_the_results": {"notes": ["In 10²¹ V/m², Vzz comes out as −3.53 (asymmetry 0.79) at Am. That isn't given as a value, since the f shell may be partly filled, and this calculation can't be relied on for which of its orbitals are filled.", "By Löwdin's projections, Br2's p orbital along the axis of Vzz holds 1.61 electrons, and the two across it 1.88 each on average; Br3's p orbital along the axis of Vzz holds 1.61 electrons, and the two across it 1.87 each on average; Br4's p orbital along the axis of Vzz holds 1.62 electrons, and the two across it 1.86 each on average. These counts move charge from anions to cations, so they compare only between sites with like neighbours, and to about 0.03 electron. In our tests such counts followed large changes of a gradient, but not always those of about 10%.", "The remaining notes are on the crystal's structure and ground state.", "The magnetic order is undecided, since the lowest states are too close to rank with confidence. The spins lie 7.1 Å or more apart and hardly couple, so they would be paramagnetic at all but the lowest temperatures.", "The gap depends on the order: in r²SCAN+rVV10 and on the same k-points, another state, with opposed spins and no net moment, has a gap that is 0.09 eV wider."]}, "run_times": {"this_property": ["r²SCAN+rVV10 single point with electric field gradients (22 atoms, 64 k-points, spin-polarised): 1.7 min on 16 vCPUs (Intel Xeon).", "r²SCAN+rVV10 single point (22 atoms, 64 k-points, spin-polarised): 46 s on 16 vCPUs (AMD EPYC).", "Together these used 39 vCPU-minutes."]}}